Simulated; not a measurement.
{"formula": "CaAu4Zn2Al", "space_group": "R-3m", "property": "optical response and colour of a metal", "method": {"name": "r²SCAN", "program": "dft", "known_error": "In our tests on 21 metals, its reflectance near 633 nm missed the measured one by 4 percentage points in the median, but by 19 to 28 in copper, TiN and AuAl₂, and in an earlier test by 38 in VN."}, "notes": ["The spectrum is that of independent particles, without local fields or spin–orbit coupling. The free electrons' damping isn't calculated, but taken as 0.1 eV. The transitions between bands are smeared by 0.1 eV, and their lifetimes, which would smooth peaks and dips, are left out.", "A reflectance is a flat surface's at normal incidence, and the colour is that of its mirror reflection in daylight. They and ε are means over polarisations. The film is free-standing and has that mean ε, and the sunlight is AM1.5G. The sphere is far smaller than the wavelength, and a value for a range is a mean over photon energy. The dip is the lowest clear local minimum from 390 to 750 nm, and its place is only rough.", "r²SCAN puts the filled d bands of Au too high, so any transitions from them begin too low, in a true metal by some tenths of an eV.", "The lowest plasmon is taken as the first energy at which ε₁ rises through zero with an ε₂ under 2, or under 5 if that zero is sharp. The strongest peak of energy loss can lie far higher. Over 8 eV ε₁ often grazes zero, so the plasmon can be many eV wide, and another zero could have counted. Its energy hasn't been tested against measurement."], "values": {"unscreened_plasma_energy_of_free_electrons_eV": 6.63, "least_unscreened_plasma_energy_over_polarisations_eV": 5.2, "polarisation_of_plasmon_and_onset": "across c", "lowest_plasmon_eV": 11.58, "interband_onset_eV": null, "reflectance_percent": {"450 nm": 69, "550 nm": 65, "633 nm": 72, "650 nm": 73}, "permittivity_at_633_nm": {"ε1": -12, "ε2": 16}, "dip_in_reflectance": {"wavelength_nm": 530, "reflectance_percent": 65}, "interband_ε2": {"0.5 eV": 56, "0.75 eV": 54, "1 eV": 42, "1.25 eV": 31, "1.5 eV": 21, "2 eV": 15, "3 eV": 8.1, "5 eV": 4.2}, "plasmonic_quality_−ε1/ε2_at_633_nm": 0.79, "colour_CIELAB": {"L*": 85, "a*": 4, "b*": -2, "C*": 5}, "sunlight_absorbed_by_an_opaque_piece_percent": 25, "daylight_through_a_10_nm_film_percent": 24, "width_of_hyperbolic_range_eV": 0.0, "absorption_of_a_small_sphere_in_water_um2_per_um3": {"400 to 700 nm": 14, "700 to 1350 nm": 2.8}, "mean_interband_ε2_from_800_to_2500_nm": 41}, "structure": {"cell": {"a": 4.428, "c": 26.064}, "sites": [["Ca", "3a", 0, 0, 0], ["Au", "6c", 0, 0, 0.1351], ["Au", "6c", 0, 0, 0.4005], ["Zn", "6c", 0, 0, 0.2477], ["Al", "3b", 0, 0, 0.5]], "relaxed_in": "r²SCAN", "starting_structure": "a calculated one from the Alexandria database"}, "ground_state": {"method": "r²SCAN", "program": "dft", "energy_above_hull_meV_per_atom": 78, "magnetic_order": "none"}, "notes_on_the_results": {"notes": ["The free electrons' plasma energy is 6.63 eV (7.2 across c and 5.2 along c). The plasmon is given for light polarised across c, where the crystal conducts best. That polarisation's ε₁ first rises through zero at 7.65 eV, but with an ε₂ of 2.5 that is too damped to count as a plasmon. With such a loss a zero counts only if its width is under a fifth of its energy, and this one's width is 4.02 eV. The lowest zero that is sharp, or has little loss, is the plasmon at 11.58 eV.", "Up to 8 eV, the mean ε₂ of the transitions between bands has a local peak of 4.5 at 5.7 eV. For light polarised across c, the ε₂ of the transitions between bands is already over 1 at 0.3 eV, the lowest energy that is looked at, so no onset is given. A clear window, in which it stays under 1 just above the plasmon, is looked for only where the plasmon lies under 5 eV.", "At 633 nm, by axis, ε is −14 + 10i across c and −8.3 + 26i along c. Depending on the polarisation, it reflects 76% across c and 64% along c, a contrast of 11 points by the unrounded values.", "Between 0.5 and 5 eV, a small sphere of it in water absorbs with its most prominent peak at 4.16 eV, where its cross-section for each volume is 137 μm² per μm³ and ε is −3.1 + 2.9i for the polarisation that absorbs most. The sphere's plasmon needs ε₁ near −3.5 and a small ε₂.", "From 4.78 eV to 5.06 eV, ε₁ is negative for one polarisation and positive for another, and that is the widest of several such stretches. But to count as hyperbolic it has to be larger in size than ε₂ in both, and no such range is 0.05 eV wide. Within that stretch it comes nearest at 4.92 eV, where ε is −0.27 + 3.8i across c and 0.21 + 4.4i along c."]}, "run_times": {"this_property": ["r²SCAN single point with independent-particle optics (8 atoms, 400 k-points, 108 bands, k·p interpolation between the k-points): 64 s on 4 vCPUs (AMD EPYC)."]}}